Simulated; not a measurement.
{"formula": "BaCuPdF6", "space_group": "C2", "property": "magnetic ordering temperature, exchange couplings and magnons", "method": {"name": "r²SCAN+U (U = 3 eV on Cu) fit to collinear orders' energies, with a classical Monte Carlo", "program": "The DFT code and UppASD 6.0.2", "known_error": "Our tests had too few crystals with such spins to give its error."}, "notes": ["These values belong to the calculated collinear order, which may well not be the real one, and another order would have others.", "The couplings are from the energies of collinear orders, with the relaxed crystal held. 21 runs were made, in cells of up to 18 atoms. The k-meshes have 30 to 60 points.", "The Curie–Weiss temperature is much rougher than an ordering temperature, and can have the wrong sign where couplings compete.", "With a U the couplings and magnons may still be too strong. Classical spins order too low, which can hide that in the temperature.", "The remaining notes are on the crystal's structure and ground state.", "r²SCAN+U can choose the wrong magnetic order, or give one to a crystal that really has none.", "Where Cu is beyond divalent, the gap and the moments can be false: r²SCAN with a U gave both to LaCuO₃, whose films are paramagnetic metals (Wang et al., arXiv:2504.07369, 2025)."], "caution": "The crystal's structure or ground state is in some doubt; see the notes after the results.", "values": {"curie_temperature_K": null}, "structure": {"cell": {"a": 5.689, "b": 9.333, "c": 5.578, "beta": 92.34}, "sites": [["Ba", "2a", 0, 0, 0], ["Cu", "2b", 0, 0.3238, 0.5], ["Pd", "2b", 0, 0.6616, 0.5], ["F", "4c", 0.1353, 0.4744, 0.7007], ["F", "4c", 0.1694, 0.1794, 0.6867], ["F", "4c", 0.187, 0.8078, 0.7345]], "relaxed_in": "r²SCAN+U (U = 3 eV on Cu)", "starting_structure": "a calculated one from the Alexandria database"}, "ground_state": {"method": "r²SCAN+U", "program": "dft", "energy_above_hull_meV_per_atom": 53, "magnetic_order": "ferrimagnetic", "kind_of_order_is_decided_in_this_method": false}, "notes_on_the_results": {"notes": ["Without a U, this fit gave KCuF₃ five times its measured temperature, so with spins on Cu none of the figures below is given as a value.", "They are fitted to E = −Σ J e·e over pairs of unit vectors, so a positive J favours parallel spins. There are 7 couplings, out to 5.7 Å, which take in those of longer bonds. Of the couplings, 4 are too small to tell from none, and taken as none. The fit has no separate term for one bond within that reach, at 5.69 Å, so its coupling is either missing or taken in by others. The fit misses the energies by 0.04 meV per spin, where those energies span 2.6 meV per spin. So large a misfit could hide weak couplings that matter, so the results are rough. The spins are Cu 1.0 and Pd 2.0 μB, by the orders' net moments.", "The chief couplings in meV, each with the first atom's number of such neighbours and how their spins lie: Cu–Pd −2.40 (1 at 3.15 Å, opposed), −0.06 (2 at 3.22 Å, opposed); Pd–Pd −0.05 (4 at 5.46 Å, parallel).", "All of one atom's couplings add up to: Cu +2.52, Pd +2.32 meV. In such a sum each counts as positive where it favours this order. In the model, parallel spins lie 2.5 meV per spin above this order, with the structure held.", "In the model this order is stable against every small turn, so no spiral, canting or other order lies lower.", "In a classical Monte Carlo (UppASD) it is disordered even at a twenty-fifth of the 9.4 K of mean field, so no ordering temperature or magnons are given. Its couplings of over a twentieth of the strongest join the spins only into small groups. The Curie–Weiss temperature is −8.4 K for these classical spins. In a ferrimagnet the Curie–Weiss temperature describes only the susceptibility far above the transition, and says little about the transition itself.", "With the same couplings, quantum spins that all had one S would have mean-field and Curie–Weiss temperatures (S + 1)/S times as large as these classical ones. But the model's moments differ in size, and if the real spins do too, no such factor holds.", "The remaining notes are on the crystal's structure and ground state.", "The magnetic order is undecided, since the lowest states are too close to rank with confidence.", "The gap depends on the order: in r²SCAN+U and on the same k-points, another state, with opposed spins and no net moment, has a gap that is 0.09 eV narrower.", "The crystal has moments on Pd, which has no U, and in our tests on such compounds the gap in r²SCAN+U was typically a third of HSE06's."]}, "run_times": {"this_property": ["r²SCAN+U single point, 14 runs (spin-polarised): from 20 s (9 atoms, 60 k-points) to 47 s (18 atoms, 36 k-points) on 4 vCPUs (AMD EPYC), summing to 8.0 min.", "r²SCAN+U single point, 7 runs (18 atoms, spin-polarised): from 9 s to 31 s (both of those: 40 k-points) on 16 vCPUs, summing to 2.1 min.", "UppASD, classical Heisenberg Monte Carlo temperature scan with the model's ground state and spin waves (2 spins and 5 couplings per cell, supercells of some thousands of spins): 9 s on 16 vCPUs (AMD EPYC).", "Together these used 69 vCPU-minutes."]}}